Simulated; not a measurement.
{"formula": "NaRhGeO4", "space_group": "Imma", "property": "elastic stiffness", "method": {"name": "r²SCAN, from the stresses under strains of about 1% with the atoms relaxed, at 0 K", "program": "dft", "known_error": "In our tests of r²SCAN on semiconductors and insulators without moments, the bulk modulus was typically 6% from the measured one (167 crystals), and the shear modulus 4%, mostly too high (57)."}, "notes": ["The constants are the independent ones, in Voigt's notation, with x along a and y in the plane of a and b.", "The first three moduli are a polycrystal's, as Hill's means of Reuss's and Voigt's bounds, and they give the sound speeds and the Debye temperature. The hydrostatic bulk modulus is a single crystal's, in the limit of zero pressure. The minimum conductivity is Cahill's estimate of what vibrations alone would carry in the same solid fully disordered, at high temperature, and isn't the crystal's.", "An elastically stable crystal can still have unstable vibrations.", "The remaining notes are on the crystal's structure and ground state.", "In our tests on compounds of Rh, Ir, Pd, Pt or Au with oxygen or a halogen, the gap in r²SCAN was typically 30 to 50% narrower than HSE06's, which may itself be too wide."], "structure": {"cell": {"a": 5.838, "b": 6.327, "c": 8.532}, "sites": [["Na", "4e", 0, 0.25, 0.6368], ["Rh", "4a", 0, 0, 0], ["Ge", "4c", 0.25, 0.25, 0.25], ["O", "8h", 0, 0.0482, 0.2401], ["O", "8i", 0.222, 0.25, 0.03]], "relaxed_in": "r²SCAN", "starting_structure": "a calculated one from the Alexandria database"}, "values": {"bulk_modulus_GPa": 156, "shear_modulus_GPa": 64.2, "young_modulus_GPa": 169, "poisson_ratio": 0.32, "elastically_stable": true, "elastic_constants_GPa": {"C11": 252, "C12": 83.4, "C13": 103, "C22": 265, "C23": 157, "C33": 208, "C44": 89.3, "C55": 95.1, "C66": 39.6}, "density_g_per_cm3": 5.53, "hydrostatic_bulk_modulus_GPa": 155, "bulk_modulus_bounds_GPa": [155, 157], "shear_modulus_bounds_GPa": [58.2, 70.2], "universal_anisotropy_index": 1.0, "bulk_over_shear_modulus": 2.43, "young_moduli_along_x_y_z_GPa": [201, 146, 102], "linear_compressibilities_along_x_y_z_per_TPa": [2.47, 1.58, 2.4], "longitudinal_sound_speed_km_per_s": 6.61, "transverse_sound_speed_km_per_s": 3.41, "mean_sound_speed_km_per_s": 3.81, "debye_temperature_K": 507, "minimum_lattice_thermal_conductivity_W_per_m_K": 1.5}, "ground_state": {"method": "r²SCAN", "program": "dft", "energy_above_hull_meV_per_atom": 0, "magnetic_order": "none"}, "run_times": {"this_property": ["r²SCAN relaxation in a fixed cell for the elastic constants, 7 runs (14 atoms, 5×5×5 k-mesh): from 4 s (2 steps) to 11 s (4 steps) on 16 vCPUs, summing to 60 s."]}}